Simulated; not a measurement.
{"formula": "CaBi(BF4)F6", "space_group": "P2_1/c", "property": "electric field gradients and quadrupole couplings", "method": {"name": "r²SCAN", "program": "dft", "known_error": "In our tests on 74 crystals, 83 quadrupole couplings of various elements lay typically 10% from the measured ones, and within 25% four times in five, though small ones can be far off."}, "notes": ["The gradients are for atoms at rest. Vzz is the tensor's principal value of largest size. A coupling is the size of eQVzz/h, for the isotope's tabulated quadrupole moment Q (Stone, IAEA, INDC(NDS)-0833, 2021, and for Bi arXiv:2503.19488). A site's number counts its element's sites in the structure's order. The gradients are calculated with harder PAW data than usual, which can change the gradients at elements other than Bi by about a tenth.", "Spin–orbit coupling is left out, which can move the gradients at and beside Bi. In our tests it moved some heavy elements' by next to nothing, and Bi's in Bi₂Se₃ by over half.", "The remaining notes are on the crystal's structure and ground state.", "The gap of a halide in r²SCAN is typically 25 to 35% too narrow, by our tests."], "caution": "Some of these results are doubtful; see the notes after them.", "values": {"sites": {"Ca": {"Vzz_1e21_V_per_m2": 1.47, "asymmetry": 0.8, "isotope": "43Ca", "quadrupole_coupling_size_MHz": 1.45, "highest_NQR_line_MHz": 0.29}, "Bi": {"Vzz_1e21_V_per_m2": 12.7, "asymmetry": 0.35, "Vzz_axis": "towards a neighbouring F", "isotope": "209Bi", "quadrupole_coupling_size_MHz": 129, "highest_NQR_line_MHz": 21.3}, "B": {"Vzz_1e21_V_per_m2": -0.097, "asymmetry": 0.93, "isotope": "11B", "quadrupole_coupling_size_MHz": 0.096, "highest_NQR_line_MHz": 0.054}, "F1": {"Vzz_1e21_V_per_m2": 15.9, "asymmetry": 0.02}, "F2": {"Vzz_1e21_V_per_m2": 15.7, "asymmetry": 0.05}, "F3": {"Vzz_1e21_V_per_m2": 16.8, "asymmetry": 0.02}, "F4": {"Vzz_1e21_V_per_m2": 15.8, "asymmetry": 0.03}, "F5": {"Vzz_1e21_V_per_m2": 15.5, "asymmetry": 0.02}, "F6": {"Vzz_1e21_V_per_m2": 17.8, "asymmetry": 0.06}, "F7": {"Vzz_1e21_V_per_m2": 20.0, "asymmetry": 0.04}, "F8": {"Vzz_1e21_V_per_m2": 17.8, "asymmetry": 0.09}, "F9": {"Vzz_1e21_V_per_m2": 20.5, "asymmetry": 0.01}, "F10": {"Vzz_1e21_V_per_m2": 17.1, "asymmetry": 0.02}}}, "structure": {"cell": {"a": 8.467, "b": 9.575, "c": 8.942, "beta": 92.82}, "sites": [["Ca", "4e", 0.1785, 0.0243, 0.2815], ["Bi", "4e", 0.3318, 0.0616, 0.7364], ["B", "4e", 0.0582, 0.7327, 0.5024], ["F", "4e", 0.0171, 0.1514, 0.1097], ["F", "4e", 0.0565, 0.1954, 0.4195], ["F", "4e", 0.0931, 0.0558, 0.7067], ["F", "4e", 0.1447, 0.6452, 0.6006], ["F", "4e", 0.1597, 0.6705, 0.9399], ["F", "4e", 0.3235, 0.2278, 0.2312], ["F", "4e", 0.3201, 0.0732, 0.9568], ["F", "4e", 0.3393, 0.068, 0.5113], ["F", "4e", 0.3381, 0.6438, 0.2382], ["F", "4e", 0.4295, 0.5686, 0.7497]], "relaxed_in": "r²SCAN", "starting_structure": "a guess, made by putting other elements into another crystal's structure, and relaxing or resizing it with learned potentials"}, "ground_state": {"method": "r²SCAN", "program": "dft", "energy_above_hull_meV_per_atom": 0, "magnetic_order": "none"}, "notes_on_the_results": {"notes": ["By Löwdin's projections, Bi's p orbital along the axis of Vzz holds 0.45 electrons, and the two across it 0.45 each on average. These counts move charge from anions to cations, so they compare only between sites with like neighbours, and to about 0.03 electron. In our tests an imbalance of under 0.2 electron followed the gradient poorly.", "Where the asymmetry is near 1, Vzz's sign and axis say little."]}, "run_times": {"this_property": ["r²SCAN single point with electric field gradients (52 atoms, 54 k-points, 800 eV cutoff): 65 s on 16 vCPUs (AMD EPYC).", "r²SCAN single point (52 atoms, 54 k-points): 36 s on 16 vCPUs (AMD EPYC).", "Together these used 27 vCPU-minutes."]}}